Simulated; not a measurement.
{"material": "amorphous SiO₂/largely crystalline HfO₂ with an oxide layer of 75% La and 25% P", "family": "dipole layers between amorphous silica and largely crystalline hafnia", "design": {"dopant": "La", "codopant": "P", "share": 25}, "added_cations_1e14_per_cm2": {"La": 5.44, "P": 1.81}, "method": "Learned potentials made this structure. NEP89 quenched the two films, and PET-MAD relaxed them, and then, with every mass set to 25 u, melted the middle of the stack at 5000 K, held it at 3200 K for 4.5 ps, cooled it to 1400 K in 9 ps and then to 100 K, and relaxed it. r²SCAN at 500 eV (PAW, Γ point, dipole correction) then relaxed it for up to 12 steps, towards 0.12 eV/Å. Atoms tagged 0 stayed where the potentials put them, and those tagged 2 moved as one body. The undoped stacks' and crystalline oxides' values were calculated beforehand in the DFT code, with the same PAW files. A threshold shift is the vacuum step of a blank, which is the same stack with a layer of HfO₂, less this stack's. In trials with P alone, no chain of bonds joined the silica to the hafnia in 3 of 16 cells. The shift of such a cell is that of two separate faces with the oxide between them, and not of a bonded gate stack.", "check_against_measurements": "This method missed its check: for six elements, differences between mean shifts were 0.32 V off, where 0.25 was allowed and predicting no change gives 0.44. That supports a large change's direction, and not its size. The other quantities are unchecked. No measured shift was compared for P.", "limits": "There is no silicon channel, gate metal or fixed charge, and the layer was put at the interface by hand. The potentials have no explicit long-range electrostatics. PET-MAD's energies favour large dipoles more than r²SCAN's do, so it probably exaggerates differences between layers. The slab's free faces can set its gap. The melt's height is fixed by an assumed volume for each oxide, which the added thickness mostly repeats.", "note": "This is one small glass. Its step scatters from glass to glass by 0.6 to 1.2 V, depending on the layer, so only the mean of many is a prediction. A state's shares are as the DFT code divides it among the atoms, and another division would give other shares.", "zero_of_the_shifts": "The blank only adds HfO₂ to HfO₂, which should shift nothing, yet its vacuum step lies 0.26 ± 0.05 V from that of the stack with no layer, for an unknown cause. So the zero of these shifts is unsure by about that much, and those from the blank were mostly more negative than the measured ones.", "threshold_shift_of_all_cells_V": {"mean": -0.515, "standard_error": 0.074, "cells": 128, "mean_from_the_stack_with_no_layer": -0.25}, "r2SCAN": {"vacuum_step_hafnia_less_silica_eV": 0.045, "slab_gap_eV": 3.903, "highest_filled_state_shares": {"O": 0.96, "Si": 0.0, "Hf": 0.04, "P": 0.0, "La": 0.0}, "lowest_empty_state_shares": {"O": 0.69, "Si": 0.29, "Hf": 0.0, "P": 0.0, "La": 0.01}, "threshold_shift_V": -2.048, "largest_force_left_eV_per_angstrom": 0.15, "dopants": {"La": {"effective_coordination_number": 5.44, "oxygen_bond_angstrom": 2.429, "share_of_its_oxygens_on_Si": 0.12, "share_of_its_oxygens_on_Hf": 0.64}, "P": {"effective_coordination_number": 3.97, "oxygen_bond_angstrom": 1.545, "share_of_its_oxygens_on_Si": 0.0, "share_of_its_oxygens_on_Hf": 0.38}}, "Si_O_Si_bridges": 47, "oxygens_on_one_Si": 2, "O_O_bonds": 0}, "structure_from_the_learned_potentials": {"cell_angstrom": [10.5, 10.5, 31.0], "elements": "O O Si O Si Si Si O O O O Si O O O O O O O Si O Si O Si O Si Si O O Si O Si O O O O O Si O O Si O Si Si O O Si O O O O Si Si O O O Si O Si O O O O O O O O Si O Si Si O Hf O O Hf O Hf O O Hf O Hf O O O O O Hf Hf O O Hf O O O O Hf O O Hf O O O O O O O Hf Hf O O O O Hf O Hf O Hf Hf O O Hf Hf Hf O O Hf O O Hf O Hf O O O O Hf O Hf O O O O O O O O O P La La O O O La La O O O La O P O O La", "tags": "0111000110110110100101010110110110111100010001011111101100011000100111012211111112222121122112112121121111221221212222211222112122222111221121211111111111111111111111", "positions_angstrom": [[1.367, 3.552, 9.518], [1.852, 5.208, 11.668], [6.836, 4.949, 10.035], [4.964, 4.183, 12.786], [2.68, 0.043, 7.723], [1.785, 3.06, 8.022], [7.221, 2.867, 6.407], [4.272, 9.438, 13.506], [8.703, 8.699, 11.264], [1.906, 1.447, 7.955], [6.11, 9.59, 11.733], [3.882, 8.035, 12.756], [5.672, 4.278, 9.11], [1.287, 0.92, 14.026], [4.95, 6.894, 13.193], [3.459, 10.0, 9.069], [3.03, 2.826, 13.785], [0.466, 3.497, 7.097], [2.461, 7.602, 9.049], [1.458, 2.453, 13.652], [6.526, 1.433, 6.006], [1.319, 6.472, 12.554], [8.234, 2.994, 7.759], [7.561, 9.826, 11.033], [9.153, 5.465, 7.029], [5.695, 5.618, 12.571], [7.911, 1.099, 13.31], [6.089, 9.77, 7.24], [8.07, 0.712, 11.73], [5.419, 10.442, 12.947], [8.081, 5.749, 9.348], [10.332, 8.799, 11.236], [0.986, 2.784, 12.12], [5.876, 3.805, 6.62], [0.25, 9.872, 12.345], [0.338, 7.304, 11.594], [5.97, 5.944, 11.007], [1.846, 3.684, 11.055], [10.291, 7.312, 8.342], [7.688, 7.738, 7.818], [4.943, 3.433, 7.931], [9.228, 0.71, 14.138], [8.811, 6.591, 8.15], [9.366, 3.856, 6.877], [3.839, 0.305, 6.576], [3.772, 8.324, 11.186], [5.399, 0.698, 6.972], [3.351, 3.066, 11.142], [9.434, 4.376, 12.983], [7.114, 5.332, 13.3], [2.45, 7.449, 13.176], [10.192, 4.74, 14.364], [7.898, 4.048, 12.667], [5.242, 8.067, 9.03], [7.541, 3.897, 11.088], [0.614, 3.4, 14.711], [3.756, 8.474, 9.601], [8.5, 3.417, 5.488], [6.584, 8.789, 8.407], [4.865, 1.406, 12.514], [0.603, 6.008, 13.938], [1.533, 9.385, 7.427], [3.312, 3.668, 7.72], [7.314, 9.8, 9.456], [6.671, 0.231, 13.969], [0.505, 9.265, 9.82], [5.182, 1.82, 8.162], [0.106, 10.318, 13.899], [7.558, 2.661, 13.433], [4.11, 2.843, 12.563], [1.046, 8.33, 8.606], [0.093, 9.092, 14.887], [8.468, 9.583, 23.978], [4.97, 0.518, 25.505], [8.486, 1.776, 21.723], [1.396, 8.623, 20.149], [3.238, 9.702, 19.849], [5.029, 3.292, 20.394], [10.236, 7.267, 19.878], [5.06, 9.854, 21.824], [10.247, 0.837, 21.472], [10.215, 5.45, 23.697], [1.463, 4.331, 23.982], [3.218, 0.195, 23.694], [3.216, 5.442, 23.687], [1.498, 7.18, 21.712], [10.218, 0.2, 23.686], [6.73, 2.243, 20.032], [1.648, 3.105, 20.102], [6.717, 6.918, 25.079], [1.465, 0.517, 25.506], [5.347, 1.779, 16.194], [4.729, 8.193, 19.361], [1.463, 2.959, 25.456], [10.15, 9.847, 20.129], [1.563, 1.746, 21.64], [4.962, 2.96, 25.46], [8.335, 3.422, 20.326], [3.215, 2.916, 23.5], [5.038, 3.102, 18.201], [6.765, 0.644, 21.426], [8.464, 5.77, 25.512], [1.625, 6.279, 16.74], [1.249, 4.642, 21.583], [2.852, 7.151, 19.542], [1.538, 9.802, 21.854], [10.216, 8.173, 23.499], [6.716, 8.172, 23.495], [6.532, 6.247, 21.514], [10.217, 6.92, 25.084], [4.967, 5.769, 25.501], [4.751, 7.16, 21.285], [10.218, 2.924, 23.498], [8.664, 4.666, 21.838], [3.217, 6.915, 25.075], [3.217, 8.168, 23.491], [10.218, 1.667, 25.08], [6.718, 0.199, 23.688], [6.718, 1.665, 25.084], [3.344, 0.531, 21.453], [8.388, 7.131, 21.632], [8.468, 0.517, 25.506], [1.466, 9.582, 23.977], [3.217, 1.665, 25.084], [10.205, 6.241, 21.645], [8.893, 4.514, 18.676], [8.466, 8.212, 25.452], [3.112, 5.999, 21.353], [4.966, 8.21, 25.449], [8.469, 2.959, 25.454], [4.966, 4.327, 23.981], [6.718, 5.446, 23.69], [8.467, 4.334, 23.984], [8.364, 9.763, 21.907], [7.267, 10.2, 19.654], [10.147, 2.532, 20.0], [1.469, 8.21, 25.45], [4.968, 9.581, 23.978], [4.997, 1.803, 21.766], [8.51, 8.588, 20.119], [1.469, 5.769, 25.508], [3.304, 4.531, 19.959], [6.712, 2.92, 23.503], [1.556, 3.568, 18.127], [8.368, 8.215, 17.881], [5.009, 6.8, 17.95], [1.328, 0.914, 18.963], [9.412, 5.074, 15.723], [0.978, 9.143, 18.002], [0.738, 0.17, 17.752], [7.326, 10.344, 17.368], [10.432, 7.489, 16.448], [3.427, 1.983, 19.906], [6.086, 4.332, 16.371], [5.162, 9.646, 17.947], [3.646, 0.905, 17.773], [10.011, 3.141, 17.232], [6.601, 4.845, 20.033], [7.442, 2.4, 17.326], [6.694, 7.533, 19.846], [3.255, 5.274, 17.588], [9.772, 0.554, 17.465], [6.027, 2.928, 16.96], [1.63, 0.617, 16.588], [4.935, 4.708, 21.924], [7.202, 6.014, 17.886]]}, "structure_after_r2SCAN": {"cell_angstrom": [10.5, 10.5, 31.0], "elements": "O O Si O Si Si Si O O O O Si O O O O O O O Si O Si O Si O Si Si O O Si O Si O O O O O Si O O Si O Si Si O O Si O O O O Si Si O O O Si O Si O O O O O O O O Si O Si Si O Hf O O Hf O Hf O O Hf O Hf O O O O O Hf Hf O O Hf O O O O Hf O O Hf O O O O O O O Hf Hf O O O O Hf O Hf O Hf Hf O O Hf Hf Hf O O Hf O O Hf O Hf O O O O Hf O Hf O O O O O O O O O P La La O O O La La O O O La O P O O La", "tags": "0111000110110110100101010110110110111100010001011111101100011000100111012211111112222121122112112121121111221221212222211222112122222111221121211111111111111111111111", "positions_angstrom": [[1.367, 3.552, 9.518], [1.968, 5.174, 11.621], [6.86, 4.931, 10.057], [4.977, 4.112, 12.699], [2.68, 0.043, 7.723], [1.785, 3.06, 8.022], [7.221, 2.867, 6.407], [4.278, 9.421, 13.455], [8.735, 8.625, 11.211], [1.906, 1.447, 7.955], [6.155, 9.447, 11.714], [3.892, 8.015, 12.741], [5.672, 4.278, 9.11], [1.277, 0.847, 14.07], [4.908, 6.83, 13.171], [3.459, 10.0, 9.069], [3.142, 2.6, 13.644], [0.466, 3.497, 7.097], [2.461, 7.602, 9.049], [1.551, 2.333, 13.584], [6.526, 1.433, 6.006], [1.387, 6.433, 12.477], [8.234, 2.994, 7.759], [7.594, 9.762, 11.03], [9.153, 5.465, 7.029], [5.684, 5.57, 12.554], [7.892, 1.046, 13.324], [6.089, 9.77, 7.24], [8.095, 0.632, 11.742], [5.446, 10.373, 12.86], [8.081, 5.749, 9.348], [10.356, 8.739, 11.236], [1.043, 2.732, 12.079], [5.876, 3.805, 6.62], [0.264, 9.724, 12.426], [0.385, 7.228, 11.504], [5.98, 5.93, 11.002], [1.906, 3.646, 11.031], [10.291, 7.312, 8.342], [7.688, 7.738, 7.818], [4.943, 3.433, 7.931], [9.22, 0.652, 14.131], [8.811, 6.591, 8.15], [9.366, 3.856, 6.877], [3.839, 0.305, 6.576], [3.771, 8.3, 11.171], [5.399, 0.698, 6.972], [3.397, 3.001, 11.024], [9.414, 4.319, 13.242], [7.077, 5.304, 13.328], [2.437, 7.477, 13.146], [10.396, 4.693, 14.469], [7.914, 4.028, 12.758], [5.242, 8.067, 9.03], [7.627, 3.948, 11.137], [0.849, 3.354, 14.652], [3.756, 8.474, 9.601], [8.5, 3.417, 5.488], [6.584, 8.789, 8.407], [4.962, 1.318, 12.283], [0.726, 5.941, 13.857], [1.533, 9.385, 7.427], [3.312, 3.668, 7.72], [7.314, 9.8, 9.456], [6.636, 0.182, 13.906], [0.505, 9.265, 9.82], [5.182, 1.82, 8.162], [0.088, 10.24, 13.964], [7.516, 2.601, 13.386], [4.192, 2.737, 12.418], [1.046, 8.33, 8.606], [0.034, 9.108, 15.063], [9.879, 9.193, 23.898], [6.381, 0.129, 25.425], [9.887, 1.449, 21.661], [2.79, 8.304, 20.073], [4.626, 9.395, 19.749], [6.426, 2.96, 20.331], [11.663, 6.981, 19.822], [6.478, 9.484, 21.71], [11.63, 0.493, 21.426], [11.627, 5.061, 23.616], [2.875, 3.942, 23.902], [4.629, -0.195, 23.613], [4.628, 5.052, 23.607], [2.9, 6.828, 21.637], [11.629, -0.19, 23.605], [8.114, 1.904, 19.989], [3.061, 2.757, 20.035], [8.129, 6.528, 24.998], [2.877, 0.127, 25.426], [6.986, 1.359, 16.274], [6.144, 7.899, 19.327], [2.874, 2.569, 25.376], [11.585, 9.577, 20.021], [2.968, 1.375, 21.536], [6.374, 2.571, 25.38], [9.736, 3.08, 20.279], [4.627, 2.527, 23.42], [6.441, 2.842, 18.134], [8.175, 0.309, 21.356], [9.876, 5.381, 25.432], [2.666, 5.835, 16.525], [2.66, 4.276, 21.523], [4.228, 6.836, 19.454], [2.951, 9.433, 21.783], [11.628, 7.784, 23.419], [8.128, 7.782, 23.415], [7.944, 5.915, 21.463], [11.629, 6.531, 25.004], [6.378, 5.379, 25.421], [6.142, 6.801, 21.212], [11.629, 2.534, 23.418], [10.059, 4.307, 21.79], [4.629, 6.526, 24.995], [4.628, 7.778, 23.411], [11.63, 1.277, 25.0], [8.13, -0.19, 23.608], [8.129, 1.275, 25.003], [4.758, 0.192, 21.377], [9.808, 6.778, 21.545], [9.88, 0.127, 25.426], [2.878, 9.192, 23.897], [4.629, 1.276, 25.004], [11.615, 5.883, 21.565], [10.394, 4.349, 18.796], [9.878, 7.823, 25.371], [4.514, 5.653, 21.318], [6.378, 7.82, 25.369], [9.88, 2.569, 25.373], [6.378, 3.938, 23.901], [8.129, 5.057, 23.61], [9.879, 3.944, 23.903], [9.809, 9.428, 21.834], [8.745, 9.905, 19.589], [11.555, 2.193, 19.91], [2.88, 7.821, 25.37], [6.38, 9.192, 23.897], [6.391, 1.452, 21.708], [9.937, 8.262, 20.047], [2.88, 5.38, 25.427], [4.701, 4.21, 19.905], [8.123, 2.53, 23.422], [2.965, 3.337, 18.089], [9.794, 7.908, 17.86], [6.36, 6.52, 17.897], [2.822, 0.682, 18.705], [10.051, 5.156, 15.945], [2.32, 8.881, 17.855], [2.202, -0.084, 17.533], [8.831, 10.087, 17.293], [11.62, 7.336, 16.353], [4.847, 1.65, 19.831], [7.443, 3.961, 16.21], [6.636, 9.338, 17.924], [5.115, 0.544, 17.707], [11.397, 3.05, 17.278], [8.006, 4.504, 19.988], [8.926, 2.296, 17.426], [8.093, 7.237, 19.816], [4.451, 5.148, 17.605], [11.264, 0.402, 17.265], [7.483, 2.648, 16.959], [3.137, 0.176, 16.345], [6.34, 4.357, 21.863], [8.533, 5.681, 17.869]]}, "run_times": ["melt and quench of 2 cells with the learned potential PET-MAD, 64 runs (166 atoms): 2,518 to 6,995 s each on 4 vCPUs (AMD EPYC, Intel Xeon).", "r²SCAN relaxation, 128 runs (166 atoms): 120 to 967 s each on 16 vCPUs (AMD EPYC, Intel Xeon).", "HSE06 single point, 4 runs (166 atoms): 465 to 1,938 s each on 16 vCPUs (AMD EPYC, Intel Xeon)."]}